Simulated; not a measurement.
{"material": "amorphous SiO₂/largely crystalline HfO₂ with an oxide layer of 50% Hg and 50% Zr", "family": "dipole layers between amorphous silica and largely crystalline hafnia", "design": {"dopant": "Zr", "codopant": "Hg", "share": 50}, "added_cations_1e14_per_cm2": {"Hg": 3.63, "Zr": 3.63}, "method": "Learned potentials made this structure. NEP89 quenched the two films, and PET-MAD relaxed them, and then, with every mass set to 25 u, melted the middle of the stack at 5000 K, held it at 3200 K for 4.5 ps, cooled it to 1400 K in 9 ps and then to 100 K, and relaxed it. r²SCAN at 500 eV (PAW, Γ point, dipole correction) then relaxed it for up to 12 steps, towards 0.12 eV/Å. Atoms tagged 0 stayed where the potentials put them, and those tagged 2 moved as one body. The undoped stacks' and crystalline oxides' values were calculated beforehand in the DFT code, with the same PAW files. A threshold shift is the vacuum step of a blank, which is the same stack with a layer of HfO₂, less this stack's.", "check_against_measurements": "This method missed its check: for six elements, differences between mean shifts were 0.32 V off, where 0.25 was allowed and predicting no change gives 0.44. That supports a large change's direction, and not its size. The other quantities are unchecked. No measured shift was compared for Hg. No measured shift was compared for Zr.", "limits": "There is no silicon channel, gate metal or fixed charge, and the layer was put at the interface by hand. The potentials have no explicit long-range electrostatics. PET-MAD's energies favour large dipoles more than r²SCAN's do, so it probably exaggerates differences between layers. The slab's free faces can set its gap. The melt's height is fixed by an assumed volume for each oxide, which the added thickness mostly repeats.", "note": "This is one small glass. Its step scatters from glass to glass by 0.6 to 1.2 V, depending on the layer, so only the mean of many is a prediction. A state's shares are as the DFT code divides it among the atoms, and another division would give other shares.", "zero_of_the_shifts": "The blank only adds HfO₂ to HfO₂, which should shift nothing, yet its vacuum step lies 0.26 ± 0.05 V from that of the stack with no layer, for an unknown cause. So the zero of these shifts is unsure by about that much, and those from the blank were mostly more negative than the measured ones.", "left_out_of_the_mean_because": "the gap was under 0.2 eV", "r2SCAN": {"vacuum_step_hafnia_less_silica_eV": -1.823, "slab_gap_eV": 0.081, "highest_filled_state_shares": {"Si": 0.0, "O": 0.94, "Hf": 0.05, "Zr": 0.0, "Hg": 0.0}, "lowest_empty_state_shares": {"Si": 0.02, "O": 0.87, "Hf": 0.01, "Zr": 0.01, "Hg": 0.09}, "threshold_shift_V": 0.218, "largest_force_left_eV_per_angstrom": 0.1, "dopants": {"Hg": {"effective_coordination_number": 1.84, "oxygen_bond_angstrom": 2.068, "share_of_its_oxygens_on_Si": 0.62, "share_of_its_oxygens_on_Hf": 0.38}, "Zr": {"effective_coordination_number": 5.83, "oxygen_bond_angstrom": 2.102, "share_of_its_oxygens_on_Si": 0.24, "share_of_its_oxygens_on_Hf": 0.76}}, "Si_O_Si_bridges": 42, "oxygens_on_one_Si": 12, "O_O_bonds": 0}, "structure_from_the_learned_potentials": {"cell_angstrom": [10.5, 10.5, 29.0], "elements": "Si Si O O Si O O Si O Si Si Si O O O O Si Si O O O O Si O O O O O Si O Si O O O O O Si O Si O Si O O O O O O O O O Si O Si Si Si Si O Si O O O O O Si Si O O O O O O Si O Hf O Hf O O O O O O O O O Hf O Hf Hf O O O O O O Hf Hf O Hf Hf O O O O O O Hf Hf O Hf Hf Hf O O Hf O Hf O O Hf O Hf O O Hf Hf O Hf O O O O O O Hf O O O O Hf O Hf O O O O O Zr Zr O O Hg O Hg O Zr Hg O O O O Zr Hg O", "tags": "01100001000110100010110101011010010101101011100000010111000111101101010122212111112121121221121211112112222111212221222222221211222111221122111111111111111111111111", "positions_angstrom": [[4.136, 7.156, 6.258], [9.852, 8.251, 13.201], [7.61, 2.981, 11.043], [8.192, 3.64, 8.576], [0.783, 10.255, 5.91], [3.46, 0.611, 8.942], [5.888, 6.121, 8.477], [1.701, 6.997, 14.057], [10.328, 5.417, 7.855], [1.398, 2.364, 6.404], [1.23, 7.497, 5.829], [5.797, 8.002, 11.498], [9.233, 7.499, 11.93], [1.045, 3.868, 5.98], [2.57, 2.851, 9.824], [9.166, 0.664, 8.775], [3.33, 0.616, 7.335], [4.938, 7.411, 8.873], [0.075, 7.016, 13.999], [4.761, 0.127, 6.795], [5.039, 3.15, 10.656], [5.655, 7.331, 12.981], [5.347, 4.935, 7.455], [2.975, 1.12, 11.745], [4.253, 4.158, 8.364], [5.836, 9.592, 11.69], [7.31, 9.97, 7.011], [1.176, 6.447, 9.947], [8.609, 6.904, 10.589], [4.71, 5.647, 6.139], [8.669, 3.739, 10.106], [0.608, 2.029, 7.785], [0.932, 1.259, 5.274], [1.041, 0.729, 10.001], [3.703, 7.352, 7.817], [3.343, 5.197, 10.663], [5.804, 9.42, 7.079], [6.014, 2.104, 13.012], [5.631, 7.084, 14.573], [8.168, 1.87, 6.63], [10.438, 1.581, 9.199], [9.794, 10.191, 6.506], [6.123, 4.529, 12.681], [0.346, 9.373, 12.629], [2.228, 6.812, 12.499], [0.265, 6.257, 5.386], [1.03, 7.616, 7.458], [5.348, 8.243, 6.011], [2.071, 10.156, 6.928], [5.714, 8.797, 8.583], [7.937, 3.423, 7.003], [10.024, 2.846, 10.12], [8.584, 0.428, 7.253], [2.583, 1.253, 10.195], [3.817, 3.868, 9.881], [1.92, 5.77, 11.258], [6.418, 3.913, 6.826], [10.377, 4.962, 6.293], [2.784, 7.264, 5.401], [4.602, 7.514, 10.454], [5.654, 1.167, 15.938], [8.79, 5.283, 10.558], [2.252, 7.439, 20.111], [0.256, 6.779, 8.624], [6.196, 3.18, 11.794], [7.086, 7.399, 10.676], [2.973, 2.084, 6.705], [9.399, 7.446, 9.245], [0.846, 8.879, 5.059], [1.14, 4.504, 11.914], [8.918, 4.305, 6.048], [8.201, 8.372, 15.684], [3.588, 0.301, 23.877], [10.207, 7.299, 22.414], [6.074, 2.049, 22.113], [5.869, 3.754, 18.464], [6.071, 5.548, 22.121], [4.764, 7.314, 20.253], [2.104, 8.401, 14.75], [7.335, 5.162, 17.917], [7.307, 3.827, 20.059], [10.308, 9.112, 18.475], [0.822, 9.047, 22.121], [4.419, 5.43, 18.053], [0.82, 5.55, 22.127], [8.438, 5.576, 19.76], [4.682, 9.616, 17.872], [2.294, 2.05, 23.505], [6.335, 0.3, 17.571], [8.836, 3.798, 23.882], [8.797, 2.054, 21.918], [8.785, 8.924, 14.261], [7.148, 2.188, 18.129], [3.55, 2.056, 21.921], [3.749, 3.235, 14.613], [10.207, 3.799, 22.41], [3.471, 1.767, 19.881], [2.336, 3.436, 16.854], [0.824, 7.266, 18.705], [0.591, 3.816, 18.242], [6.072, 9.048, 22.118], [9.942, 0.425, 20.315], [7.768, 4.189, 15.133], [3.548, 9.047, 21.925], [3.585, 3.798, 23.88], [8.794, 5.548, 21.925], [2.293, 5.548, 23.51], [3.511, 5.772, 19.817], [2.289, 10.493, 19.813], [8.726, 9.014, 19.816], [2.293, 9.047, 23.509], [8.534, 2.052, 19.678], [8.836, 0.302, 23.872], [8.834, 7.299, 23.884], [7.542, 9.047, 23.506], [10.064, 7.256, 20.332], [10.21, 0.299, 22.405], [6.395, 3.798, 23.931], [3.545, 5.548, 21.924], [7.544, 2.05, 23.502], [3.584, 7.298, 23.878], [4.96, 0.3, 22.407], [6.397, 0.301, 23.931], [1.145, 3.797, 23.937], [3.559, 4.925, 16.223], [7.542, 5.548, 23.508], [10.22, 4.166, 16.394], [3.232, 9.206, 16.131], [1.147, 0.3, 23.932], [1.144, 7.301, 23.941], [6.394, 7.299, 23.934], [7.616, 7.397, 19.658], [4.743, 0.203, 20.354], [9.918, 3.781, 20.113], [4.956, 3.798, 22.406], [8.796, 9.045, 21.923], [1.829, 5.381, 18.721], [2.416, 8.278, 17.789], [0.822, 2.051, 22.118], [4.957, 7.297, 22.408], [3.442, 0.338, 14.821], [3.683, 8.99, 19.607], [7.562, 0.074, 19.36], [4.556, 1.947, 18.248], [9.918, 1.973, 18.136], [5.08, 5.6, 14.912], [5.189, 3.617, 16.493], [0.789, 0.471, 18.543], [8.608, 5.47, 16.4], [1.712, 2.394, 19.229], [4.474, 3.804, 20.185], [0.147, 2.727, 14.958], [2.172, 0.484, 17.0], [4.67, 10.459, 13.137], [7.576, 9.531, 16.611], [6.005, 3.6, 14.49], [0.582, 0.66, 13.52], [9.251, 7.428, 16.472], [9.87, 5.676, 18.29], [7.151, 7.131, 15.249], [4.769, 8.172, 15.384], [3.729, 1.846, 16.218], [2.517, 3.249, 12.868], [2.22, 5.848, 15.076]]}, "structure_after_r2SCAN": {"cell_angstrom": [10.5, 10.5, 29.0], "elements": "Si Si O O Si O O Si O Si Si Si O O O O Si Si O O O O Si O O O O O Si O Si O O O O O Si O Si O Si O O O O O O O O O Si O Si Si Si Si O Si O O O O O Si Si O O O O O O Si O Hf O Hf O O O O O O O O O Hf O Hf Hf O O O O O O Hf Hf O Hf Hf O O O O O O Hf Hf O Hf Hf Hf O O Hf O Hf O O Hf O Hf O O Hf Hf O Hf O O O O O O Hf O O O O Hf O Hf O O O O O Zr Zr O O Hg O Hg O Zr Hg O O O O Zr Hg O", "tags": "01100001000110100010110101011010010101101011100000010111000111101101010122212111112121121221121211112112222111212221222222221211222111221122111111111111111111111111", "positions_angstrom": [[4.136, 7.156, 6.258], [9.935, 8.198, 13.072], [7.701, 2.92, 11.021], [8.192, 3.64, 8.576], [0.783, 10.255, 5.91], [3.46, 0.611, 8.942], [5.888, 6.121, 8.477], [1.842, 7.076, 13.927], [10.328, 5.417, 7.855], [1.398, 2.364, 6.404], [1.23, 7.497, 5.829], [5.868, 7.92, 11.414], [9.115, 7.387, 11.972], [1.045, 3.868, 5.98], [2.612, 2.785, 9.969], [9.166, 0.664, 8.775], [3.33, 0.616, 7.335], [4.938, 7.411, 8.873], [0.212, 6.997, 13.884], [4.761, 0.127, 6.795], [5.112, 3.061, 10.557], [5.791, 7.226, 12.866], [5.347, 4.935, 7.455], [3.04, 0.814, 11.718], [4.253, 4.158, 8.364], [6.033, 9.52, 11.632], [7.31, 9.97, 7.011], [1.24, 6.481, 9.9], [8.623, 6.849, 10.557], [4.71, 5.647, 6.139], [8.728, 3.71, 10.076], [0.608, 2.029, 7.785], [0.932, 1.259, 5.274], [1.042, 0.706, 10.027], [3.703, 7.352, 7.817], [3.407, 5.159, 10.641], [5.804, 9.42, 7.079], [6.106, 2.021, 12.894], [5.784, 7.027, 14.459], [8.168, 1.87, 6.63], [10.456, 1.559, 9.186], [9.794, 10.191, 6.506], [6.136, 4.446, 12.583], [0.402, 9.249, 12.362], [2.38, 6.856, 12.392], [0.265, 6.257, 5.386], [1.03, 7.616, 7.458], [5.348, 8.243, 6.011], [2.071, 10.156, 6.928], [5.714, 8.797, 8.583], [7.937, 3.423, 7.003], [10.087, 2.839, 10.104], [8.584, 0.428, 7.253], [2.606, 1.162, 10.211], [3.853, 3.808, 9.875], [2.002, 5.822, 11.172], [6.418, 3.913, 6.826], [10.377, 4.962, 6.293], [2.784, 7.264, 5.401], [4.594, 7.531, 10.458], [5.852, 1.325, 15.624], [8.831, 5.247, 10.534], [2.405, 7.361, 19.833], [0.256, 6.779, 8.624], [6.256, 3.113, 11.688], [7.096, 7.336, 10.538], [2.973, 2.084, 6.705], [9.429, 7.456, 9.271], [0.846, 8.879, 5.059], [1.147, 4.609, 11.856], [8.918, 4.305, 6.048], [8.327, 8.384, 15.537], [3.795, 0.26, 23.576], [10.415, 7.258, 22.113], [6.281, 2.009, 21.813], [6.095, 3.77, 18.266], [6.279, 5.508, 21.82], [4.936, 7.286, 19.952], [2.199, 8.513, 14.564], [7.591, 5.112, 17.661], [7.521, 3.798, 19.816], [10.519, 9.091, 18.194], [1.03, 9.006, 21.82], [4.755, 5.465, 17.864], [1.028, 5.509, 21.826], [8.677, 5.557, 19.493], [4.836, 9.649, 17.587], [2.502, 2.009, 23.205], [6.481, 0.346, 17.409], [9.044, 3.757, 23.581], [9.004, 2.014, 21.617], [8.949, 8.953, 14.147], [7.356, 2.197, 17.846], [3.757, 2.015, 21.621], [3.873, 3.265, 14.439], [10.415, 3.758, 22.11], [3.655, 1.737, 19.61], [2.488, 3.397, 16.602], [1.007, 7.242, 18.396], [0.789, 3.792, 17.894], [6.28, 9.007, 21.818], [10.138, 0.41, 19.998], [7.935, 4.163, 14.893], [3.756, 9.006, 21.624], [3.793, 3.758, 23.579], [9.002, 5.507, 21.624], [2.501, 5.507, 23.21], [3.694, 5.756, 19.541], [2.475, 10.478, 19.531], [8.917, 8.967, 19.527], [2.501, 9.007, 23.208], [8.76, 2.052, 19.406], [9.044, 0.261, 23.571], [9.042, 7.258, 23.583], [7.75, 9.006, 23.206], [10.246, 7.211, 20.017], [10.418, 0.258, 22.104], [6.602, 3.757, 23.631], [3.752, 5.507, 21.623], [7.752, 2.009, 23.201], [3.792, 7.257, 23.578], [5.168, 0.259, 22.106], [6.605, 0.26, 23.631], [1.352, 3.756, 23.637], [3.677, 4.988, 16.167], [7.75, 5.507, 23.208], [10.376, 4.125, 16.065], [3.405, 9.208, 15.953], [1.355, 0.259, 23.631], [1.352, 7.26, 23.64], [6.602, 7.259, 23.633], [7.814, 7.363, 19.352], [4.948, 0.163, 20.038], [10.135, 3.755, 19.8], [5.164, 3.758, 22.106], [9.004, 9.004, 21.623], [2.157, 5.416, 18.152], [2.629, 8.267, 17.56], [1.03, 2.01, 21.818], [5.165, 7.256, 22.107], [3.737, 0.358, 14.639], [3.86, 8.963, 19.357], [7.751, 0.053, 19.066], [4.788, 1.863, 17.984], [10.12, 1.96, 17.831], [5.239, 5.56, 14.849], [5.281, 3.6, 16.341], [0.956, 0.46, 18.296], [8.826, 5.474, 16.146], [1.914, 2.387, 18.934], [4.658, 3.757, 19.886], [-0.063, 2.693, 14.529], [2.366, 0.475, 16.714], [4.807, 10.505, 12.9], [7.627, 9.547, 16.393], [6.152, 3.516, 14.405], [0.428, 0.658, 13.075], [9.383, 7.464, 16.341], [10.122, 5.634, 18.0], [7.318, 7.116, 15.081], [4.916, 8.162, 15.178], [3.831, 1.885, 16.044], [2.489, 3.717, 13.061], [2.411, 5.964, 14.967]]}, "run_times": ["melt and quench of 2 cells with the learned potential PET-MAD, 64 runs (164 atoms): 2,432 to 6,068 s each on 4 vCPUs (AMD EPYC, Intel Xeon).", "r²SCAN relaxation, 117 runs (164 atoms): 139 to 2,108 s each on 16 vCPUs (AMD EPYC, Intel Xeon).", "HSE06 single point, 2 runs (164 atoms): 415 to 482 s each on 16 vCPUs (AMD EPYC)."]}